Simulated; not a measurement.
{"formula": "YCuZn4", "space_group": "Pmma", "property": "optical response and colour of a metal", "method": {"name": "r²SCAN", "program": "dft", "known_error": "In our tests on 21 metals, its reflectance near 633 nm missed the measured one by 4 percentage points in the median, but by 19 to 28 in copper, TiN and AuAl₂, and in an earlier test by 38 in VN."}, "notes": ["The spectrum is that of independent particles, without local fields or spin–orbit coupling. The free electrons' damping isn't calculated, but taken as 0.1 eV. The transitions between bands are smeared by 0.1 eV, and their lifetimes, which would smooth peaks and dips, are left out.", "A reflectance is a flat surface's at normal incidence, and the colour is that of its mirror reflection in daylight. They and ε are means over polarisations. The film is free-standing and has that mean ε, and the sunlight is AM1.5G. The sphere is far smaller than the wavelength, and a value for a range is a mean over photon energy. The dip is the lowest clear local minimum from 390 to 750 nm, and its place is only rough.", "The lowest plasmon is taken as the first energy at which ε₁ rises through zero with an ε₂ under 2, or under 5 if that zero is sharp. The strongest peak of energy loss can lie far higher. Over 8 eV ε₁ often grazes zero, so the plasmon can be many eV wide, and another zero could have counted. Its energy hasn't been tested against measurement."], "structure": {"cell": {"a": 7.202, "b": 4.01, "c": 6.836}, "sites": [["Y", "2e", 0.25, 0, 0.3768], ["Cu", "2e", 0.25, 0, 0.784], ["Zn", "2a", 0, 0, 0], ["Zn", "2f", 0.25, 0.5, 0.0463], ["Zn", "4j", 0.0607, 0.5, 0.6913]], "relaxed_in": "r²SCAN", "starting_structure": "a calculated one from the Alexandria database"}, "values": {"unscreened_plasma_energy_of_free_electrons_eV": 4.67, "least_unscreened_plasma_energy_over_polarisations_eV": 3.44, "polarisation_of_plasmon_and_onset": "along b", "lowest_plasmon_eV": 13.19, "interband_onset_eV": null, "reflectance_percent": {"450 nm": 58, "550 nm": 56, "633 nm": 59, "650 nm": 58}, "permittivity_at_633_nm": {"ε1": -2.7, "ε2": 24}, "dip_in_reflectance": {"wavelength_nm": 560, "reflectance_percent": 56}, "interband_ε2": {"0.5 eV": 79, "0.75 eV": 43, "1 eV": 29, "1.25 eV": 22, "1.5 eV": 21, "2 eV": 23, "3 eV": 16, "5 eV": 6.0}, "plasmonic_quality_−ε1/ε2_at_633_nm": 0.11, "colour_CIELAB": {"L*": 80, "a*": 2, "b*": -1, "C*": 2}, "sunlight_absorbed_by_an_opaque_piece_percent": 37, "daylight_through_a_10_nm_film_percent": 21, "width_of_hyperbolic_range_eV": 0.0, "absorption_of_a_small_sphere_in_water_um2_per_um3": {"400 to 700 nm": 14, "700 to 1350 nm": 5.5}, "mean_interband_ε2_from_800_to_2500_nm": 34}, "ground_state": {"method": "r²SCAN", "program": "dft", "energy_above_hull_meV_per_atom": 65, "magnetic_order": "none"}, "notes_on_the_results": {"notes": ["The free electrons' plasma energy is 4.67 eV (4.9 along a, 5.5 along b and 3.4 along c). The plasmon is given for light polarised along b, where the crystal conducts best. With the transitions between bands, the lowest plasmon lies at 13.19 eV, where that polarisation's ε₁ rises through zero and ε₂, with the free electrons' part, is 0.66.", "For light polarised along b, the ε₂ of the transitions between bands is already over 1 at 0.3 eV, the lowest energy that is looked at, so no onset is given. A clear window, in which it stays under 1 just above the plasmon, is looked for only where the plasmon lies under 5 eV.", "At 633 nm, depending on the polarisation, it reflects 57% along a, 57% along b and 62% along c, a contrast of 5 points.", "The absorption of a small sphere of it in water has no strong, clear peak between 0.5 and 5 eV, but rises to 88 μm² per μm³ by 5 eV. The sphere's plasmon needs ε₁ near −3.5 and a small ε₂.", "From 1.42 eV to 1.93 eV, ε₁ is negative for one polarisation and positive for another. But to count as hyperbolic it has to be larger in size than ε₂ in both, and no such range is 0.05 eV wide. Within that stretch it comes nearest at 1.76 eV, where ε is −2.1 + 22i along a, −5.3 + 20i along b and 5.2 + 28i along c."]}, "run_times": {"this_property": ["r²SCAN single point with independent-particle optics (12 atoms, 320 k-points, 160-point k-mesh for the optics, 150 bands, k·p interpolation between the k-points): 1.7 min on 4 vCPUs (Intel Xeon)."]}}